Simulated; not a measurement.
{"formula": "BaSrFe4O8", "space_group": "Imm2", "property": "band gap", "method": {"name": "HSE06, without phonons or spin–orbit coupling", "program": "dft", "known_error": "In our tests on 44 magnetic insulators of 3d metals, HSE06 missed the measured gap, mostly an edge of absorption, by 0.7 eV on average, and was usually too wide."}, "notes": ["Whether the gap is direct is judged in the zone of the magnetic cell, which is twice as large as the crystal's primitive cell and folds its bands.", "Excitations within a partly filled d shell can absorb light far below this gap.", "The remaining notes are on the crystal's structure and ground state.", "r²SCAN+U can choose the wrong magnetic order, or give one to a crystal that really has none."], "values": {"band_gap_eV": 4.54, "gap_type": "indirect", "least_direct_gap_eV": 4.6, "sizes_of_the_largest_moments_within_atomic_spheres_μB": {"Fe": 3.71}}, "structure": {"cell": {"a": 8.416, "b": 9.423, "c": 5.293}, "sites": [["Ba", "2a", 0, 0, 0], ["Sr", "2b", 0, 0.5, 0.4371], ["Fe", "8e", 0.211, 0.3331, 0.9635], ["O", "4c", 0.1977, 0, 0.588], ["O", "4d", 0, 0.3281, 0.0652], ["O", "8e", 0.215, 0.335, 0.6099]], "relaxed_in": "r²SCAN+U (U = 2.5 eV on Fe)", "starting_structure": "a calculated one from the Open Quantum Materials Database"}, "ground_state": {"method": "r²SCAN+U", "program": "dft", "energy_above_hull_meV_per_atom": 0, "band_gap_eV": 3.46, "magnetic_order": "antiferromagnetic"}, "run_times": {"this_property": ["HSE06 single point with band energies (28 atoms, 18 k-points, bands at 6 k-points, spin-polarised): 69 s on 16 vCPUs (AMD EPYC)."]}}